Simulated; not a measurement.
{"formula": "C20H32CdN4O6S2", "space_group": "P-1", "property": "Bader charges", "method": {"name": "r²SCAN+rVV10, with Bader's analysis of the density", "program": "our DFT code", "known_error": "In our tests on over 100 crystals, our DFT code's and VASP's mean charges of an element differed by 0.01 e in the median, and by about 0.3 e at most, in perchlorates, where our DFT code's match a calculation with all the electrons."}, "notes": ["Sites are numbered by element in the order of the structure's list, and are given only where an element's atoms differ by 0.05 e or more.", "A Bader charge is not an oxidation state: in a salt it's usually smaller, and in an alloy it also counts how the atoms share the space.", "Our own script averages the atoms' charges, and gives any maximum of the density on a bond between two like atoms of a non-metal or metalloid to those atoms.", "The remaining notes are on the crystal's structure and ground state.", "The gap in r²SCAN+rVV10 is typically 20 to 30% too narrow, by our tests."], "structure": {"cell": {"a": 7.469, "b": 8.879, "c": 9.36, "alpha": 72.4, "beta": 84.32, "gamma": 71.44}, "sites": [["N", "2i", 0.0736, 0.2241, 0.8178], ["N", "2i", 0.1236, 1.0059, 0.2153], ["H", "2i", 0.0071, 0.404, 0.9325], ["H", "2i", 0.0052, 0.4867, 0.7342], ["H", "2i", 0.0391, 0.3135, 0.5812], ["H", "2i", 0.0288, 0.2608, 0.1914], ["H", "2i", 0.1193, 0.8506, 0.6983], ["H", "2i", 0.096, 0.1361, 0.3772], ["H", "2i", 0.168, 0.1018, 0.6543], ["H", "2i", 0.1817, 0.5889, 0.1723], ["H", "2i", 0.1648, 0.8433, 0.4366], ["H", "2i", 0.2137, 0.1983, 0.8365], ["H", "2i", 0.2534, 0.7521, 0.2903], ["H", "2i", 0.2578, 0.009, 0.1857], ["H", "2i", 0.3728, 0.5397, 0.9159], ["H", "2i", 0.39, 0.3838, 0.7421], ["H", "2i", 0.4007, 0.2616, 0.5993], ["H", "2i", 0.4073, 0.1125, 0.4181], ["Cd", "1a", 0, 0, 0], ["C", "2i", 0.03, 0.6089, 0.1718], ["C", "2i", 0.0272, 0.1454, 0.2752], ["C", "2i", 0.0456, 0.2008, 0.674], ["C", "2i", 0.1351, 0.8444, 0.3238], ["C", "2i", 0.4266, 0.5816, 0.8041], ["C", "2i", 0.4339, 0.4944, 0.7023], ["C", "2i", 0.4452, 0.3107, 0.4859], ["C", "2i", 0.4504, 0.2238, 0.3842], ["C", "2i", 0.4853, 0.7227, 0.7613], ["C", "2i", 0.4976, 0.546, 0.5546], ["O", "2i", 0.3135, 0.8193, 0.9859], ["O", "2i", 0.3426, 0.2541, 0.0229], ["O", "2i", 0.4695, 1.0017, 0.8046], ["S", "2i", 0.4819, 0.8316, 0.893]], "relaxed_in": "r²SCAN+rVV10", "starting_structure": "a measured one from the Crystallography Open Database"}, "values": {"mean_charges_e": {"N": -1.13, "H": 0.09, "Cd": 1.27, "C": 0.1, "O": -1.41, "S": 3.41}, "charges_of_unlike_sites_e": {"H1": 0.05, "H2": 0.0, "H3": 0.01, "H4": 0.05, "H5": 0.03, "H6": 0.0, "H7": 0.03, "H8": 0.05, "H9": 0.01, "H10": 0.44, "H11": 0.05, "H12": 0.45, "H13": 0.1, "H14": 0.07, "H15": 0.07, "H16": 0.07, "C1": 0.32, "C2": 0.32, "C3": 0.34, "C4": 0.34, "C5": -0.01, "C6": -0.04, "C7": -0.04, "C8": -0.03, "C9": -0.21, "C10": -0.02}, "mean_basin_volumes_Å3": {"N": 10.9, "H": 6.0, "Cd": 15.6, "C": 9.9, "O": 16.7, "S": 5.0}}, "ground_state": {"method": "r²SCAN+rVV10", "program": "our DFT code", "energy_above_hull_meV_per_atom": 164, "magnetic_order": "none"}, "notes_on_the_results": {"notes": ["The remaining notes are on the crystal's structure and ground state.", "Its volume ends 6% smaller than in the measured structure from which it began. The calculation leaves out thermal and zero-point expansion."]}, "run_times": {"this_property": ["Our DFT code, r²SCAN+rVV10 single point with Bader charges (65 atoms, 80 k-points): 40 s on 16 vCPUs (AMD EPYC)."]}}